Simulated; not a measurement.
{"formula": "Zr5In2C3", "space_group": "R-3m", "property": "surface energy and work function", "of": {"face": "(1 0 -1 1)", "terminations": ["Zr, with C at 1.03 Å, In at 1.80 Å, Zr at 2.08 Å and Zr at 2.63 Å beneath it as cut", "In, with Zr at 0.83 Å, Zr at 1.11 Å, C at 1.73 Å, C at 2.14 Å and Zr at 2.63 Å beneath it as cut"]}, "method": {"name": "r²SCAN on a slab", "program": "dft", "known_error": "In our r²SCAN tests, work functions were 0.2 eV too low on average and up to 0.7 (37 faces of 16 crystals), and five elements' mean surface energies within 21% of measurement; compounds' are untested."}, "notes": ["The surface stress is rough: in our test on one face of a metal, it went from 0.8 to 1.9 N/m with the mesh and the thickness.", "The cut isn't flat, but goes round some atoms.", "The cut breaks 26.8 Zr–Zr (3.15 to 3.36 Å), 10.1 Zr–C (2.26 to 2.40 Å), 8.4 Zr–In (3.17 to 3.19 Å) and 6.7 In–In (3.36 Å) bonds per nm², for the two new faces together.", "The slab's two sides differ, so its energy and stress are their means, and any pair of numbers is in the order of the terminations.", "The slab is bare and stoichiometric. A learned potential (PET-OMat) chose its cut and starting positions, from which r²SCAN relaxed it, with its middle held. A reconstruction may have been missed, and no other thickness was tried."], "values": {"mean_surface_energy_J_per_m2": 1.99, "work_function_eV": [3.23, 3.66], "mean_tensile_surface_stress_averaged_over_directions_N_per_m": 1.8, "outer_atoms_move_out_from_slab_middle_A": [{"Zr": -0.26}, {"In": -0.2}]}, "structure": {"cell": {"a": 3.364, "c": 53.093}, "sites": [["Zr", "3a", 0, 0, 0], ["Zr", "6c", 0, 0, 0.1901], ["Zr", "6c", 0, 0, 0.2849], ["In", "6c", 0, 0, 0.096], ["C", "3b", 0, 0, 0.5], ["C", "6c", 0, 0, 0.36]], "relaxed_in": "r²SCAN", "starting_structure": "a calculated one, made by putting other elements into a structure from the Materials Project or the Crystallography Open Database and relaxing it with the learned potential PET-OMat", "slab": {"atoms": 40, "thickness_A": 11.6, "surface_cell": {"a": 3.36, "b": 17.8, "gamma": 95.4}}}, "ground_state": {"method": "r²SCAN", "program": "dft", "energy_above_hull_meV_per_atom": 0, "magnetic_order": "none"}, "run_times": {"this_property": ["The learned potential PET-OMat, first guess at the structure, which DFT may not use (10 atoms): 9 s on 4 vCPUs (AMD EPYC).", "The learned potential PET-OMat, screening and relaxations of candidate slabs, 3 runs (at most 112 atoms): from 55 s (1 face) to 4.8 min (14 faces) on 16 vCPUs, summing to 7.4 min.", "r²SCAN relaxation in a fixed cell, 2 runs (10 atoms, 121 k-points, cell with vacuum, 4 steps): 18 to 38 s each on 4 vCPUs (Intel Xeon).", "r²SCAN relaxation in a fixed cell, 2 runs (40 atoms, 33 k-points, cell with vacuum, 5 steps): 36 s to 2.2 min each on 16 vCPUs (AMD EPYC).", "r²SCAN single point, 5 runs (10 atoms): from 15 s (289 k-points, cell with vacuum) to 3.2 min (1,564 k-points) on 4 vCPUs, summing to 6.8 min.", "r²SCAN single point, 2 runs (40 atoms, 68 k-points, cell with vacuum): 88 s to 2.2 min each on 16 vCPUs (AMD EPYC).", "Together these used 4.2 vCPU-hours.", "These runs were for 4 cuts of its faces together."]}}